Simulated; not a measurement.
{"formula": "AgAu5Zn4", "space_group": "P4/mmm", "property": "Mössbauer parameters", "of": {"nucleus": "197Au"}, "method": {"name": "r²SCAN", "program": "dft", "known_error": "Those of linear gold(I) were 11 to 38% too small, and those of square-planar gold(III) up to 1.9 mm/s off, most of all where the measured one is near zero."}, "notes": ["Spin–orbit coupling is left out, which can move the gradients at and beside Au. In our tests it moved some heavy elements' by next to nothing, and Bi's in Bi₂Se₃ by over half."], "structure": {"cell": {"a": 3.066, "c": 16.991}, "sites": [["Ag", "1a", 0, 0, 0], ["Au", "1d", 0.5, 0.5, 0.5], ["Au", "2h", 0.5, 0.5, 0.1136], ["Au", "2h", 0.5, 0.5, 0.305], ["Zn", "2g", 0, 0, 0.207], ["Zn", "2g", 0, 0, 0.4024]], "relaxed_in": "r²SCAN", "starting_structure": "a calculated one from the Alexandria database"}, "values": {"sites": {"Au1": {"isomer_shift_mm_per_s": null, "quadrupole_splitting_mm_per_s": 0.54, "Vzz_1e21_V_per_m2": 5.06, "asymmetry": 0, "Vzz_axis": "along c"}, "Au2": {"isomer_shift_mm_per_s": null, "quadrupole_splitting_mm_per_s": 0.4, "Vzz_1e21_V_per_m2": 3.78, "asymmetry": 0, "Vzz_axis": "along c"}, "Au3": {"isomer_shift_mm_per_s": null, "quadrupole_splitting_mm_per_s": 0.44, "Vzz_1e21_V_per_m2": 4.13, "asymmetry": 0, "Vzz_axis": "along c"}}}, "ground_state": {"method": "r²SCAN", "program": "dft", "energy_above_hull_meV_per_atom": 8, "magnetic_order": "none"}, "notes_on_the_results": {"notes": ["The parameters are for atoms at rest. Velocities are for the γ ray of 77.3 keV. The splitting has the sign of eQVzz, for the ground level's tabulated quadrupole moment Q of +547 mb (Stone, IAEA, INDC(NDS)-0833, 2021). A site's number counts its element's sites in the structure's order.", "At Au1 the isomer shift comes out as +1.99 mm/s.", "At Au2 the isomer shift comes out as +1.45 mm/s.", "At Au3 the isomer shift comes out as +1.95 mm/s.", "By Löwdin's projections in the DFT code, Au1's d orbitals hold 9.79 electrons, and dxy + dx²−y² − (dxz + dyz)/2 − dz² is 0.00, with z along the axis of Vzz; Au2's d orbitals hold 9.79 electrons, and dxy + dx²−y² − (dxz + dyz)/2 − dz² is 0.00, with z along the axis of Vzz; Au3's d orbitals hold 9.79 electrons, and dxy + dx²−y² − (dxz + dyz)/2 − dz² is 0.00, with z along the axis of Vzz. These counts move charge from anions to cations, so they compare only between sites with like neighbours, and to about 0.03 electron. A positive imbalance makes Vzz more positive, but uneven p orbitals, which aren't counted, often outweigh it.", "The isomer shift is against a source in Pt, from the density at the nucleus by a straight line that is fitted to the measured shifts of 12 sites. It misses those by nearly a fifth of their range, so the shift isn't given as a value."]}, "run_times": {"this_property": ["r²SCAN single point with electric field gradients (10 atoms, 2,646 k-points): 1.7 min on 4 vCPUs (Intel Xeon).", "r²SCAN single point with electric field gradients on a coarser k-mesh as a check (10 atoms, 1,156 k-points): 76 s on 4 vCPUs (Intel Xeon).", "r²SCAN single point (10 atoms, 576 k-points): 37 s on 4 vCPUs (AMD EPYC).", "Together these used 14 vCPU-minutes."]}}